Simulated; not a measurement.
{"formula": "ZrNbCu2Sn4", "space_group": "P4mm", "property": "electric field gradients and quadrupole couplings", "method": {"name": "r²SCAN", "program": "dft", "known_error": "In our tests on 74 crystals, 83 quadrupole couplings of various elements lay typically 10% from the measured ones, and within 25% four times in five, though small ones can be far off."}, "notes": ["The gradients are for atoms at rest. Vzz is the tensor's principal value of largest size. A coupling is the size of eQVzz/h, for the isotope's tabulated quadrupole moment Q (Stone, IAEA, INDC(NDS)-0833, 2021). A site's number counts its element's sites in the structure's order.", "Spin–orbit coupling is left out, which can move the gradients at and beside Sn. In our tests it moved some heavy elements' by next to nothing, and Bi's in Bi₂Se₃ by over half.", "The remaining notes are on the crystal's structure and ground state.", "r²SCAN puts grey tin, the reference for Sn, about 0.1 eV per atom too far below white tin, the metal (against the real difference in Mehl et al., arXiv:2010.07168). So a metal's formation energy can be about 0.1 eV too high for each Sn atom, as our fit to measured intermetallics also finds, with a wide scatter. That changes its energy above the hull only where elemental Sn is a competing phase."], "caution": "Some of these results are doubtful; see the notes after them.", "values": {"sites": {"Zr": {"Vzz_1e21_V_per_m2": -1.84, "asymmetry": 0.0, "isotope": "91Zr", "quadrupole_coupling_size_MHz": 7.81, "highest_NQR_line_MHz": 2.34}, "Nb": {"Vzz_1e21_V_per_m2": -5.57, "asymmetry": 0.0, "isotope": "93Nb", "quadrupole_coupling_size_MHz": 43.1, "highest_NQR_line_MHz": 7.18}, "Cu": {"Vzz_1e21_V_per_m2": -0.36, "asymmetry": 0.3, "Vzz_axis": "at right angles to c", "isotope": "63Cu", "quadrupole_coupling_size_MHz": 1.91, "highest_NQR_line_MHz": 0.97}, "Sn1": {"Vzz_1e21_V_per_m2": 10.2, "asymmetry": 0.0}, "Sn2": {"Vzz_1e21_V_per_m2": 16.4, "asymmetry": 0.0}, "Sn3": {"Vzz_1e21_V_per_m2": -13.7, "asymmetry": 0.05}}}, "structure": {"cell": {"a": 4.088, "c": 9.271}, "sites": [["Zr", "1a", 0, 0, 0], ["Nb", "1b", 0.5, 0.5, 0.4866], ["Cu", "2c", 0.5, 0, 0.7404], ["Sn", "1a", 0, 0, 0.5664], ["Sn", "1b", 0.5, 0.5, 0.9156], ["Sn", "2c", 0.5, 0, 0.2501]], "relaxed_in": "r²SCAN", "starting_structure": "a calculated one from the Open Quantum Materials Database"}, "ground_state": {"method": "r²SCAN", "program": "dft", "energy_above_hull_meV_per_atom": 46, "magnetic_order": "none"}, "notes_on_the_results": {"notes": ["By Löwdin's projections, Cu's d orbitals hold 9.74 electrons, and dxy + dx²−y² − (dxz + dyz)/2 − dz² is −0.01, with z along the axis of Vzz. These counts move charge from anions to cations, so they compare only between sites with like neighbours, and to about 0.03 electron. A positive imbalance makes Vzz more positive, but uneven p orbitals, which aren't counted, often outweigh it.", "At Zr, Nb, Sn1, Sn2 and Sn3, a coarser mesh of k-points may change the gradient by up to a quarter, or by 0.04 × 10²¹ V/m² where it is small."]}, "run_times": {"this_property": ["r²SCAN single point with electric field gradients (8 atoms, 2,400 k-points): 32 s on 16 vCPUs (AMD EPYC).", "r²SCAN single point with electric field gradients (8 atoms, 1,210 k-points): 45 s on 4 vCPUs (AMD EPYC).", "r²SCAN single point (8 atoms, 576 k-points): 33 s on 4 vCPUs (AMD EPYC).", "Together these used 14 vCPU-minutes."]}}